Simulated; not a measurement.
{"material": "amorphous Sn₆₅In₂₁Ga₉Zn₅ oxide", "family": "amorphous oxide semiconductors", "design": {"base": "Sn", "second": "Zn", "second_percent": 5, "third": "Ga", "third_percent": 9, "fourth": "In", "fourth_percent": 21}, "nominal_atomic_percent": {"Ga": 3.21, "In": 7.5, "O": 64.29, "Sn": 23.21, "Zn": 1.79}, "method": "One cell of this glass, which learned potentials quenched from the melt and DFT then relaxed. One cell's values scatter about the glass's. Springs kept the hot anions from pairing. So fast a quench leaves more disorder than a real glass has, and the composition may really crystallise or unmix. VASP then calculated the cells in r²SCAN+rVV10 at one k-point, without spin. A cell counts as relaxed if no force is over 0.15 eV/Å. A learned potential proposes how the ions follow a strain or a field, and directions in which it slides are pinned. That can leave one cell's modulus a fifth too high. The moduli are Voigt's averages, an upper bound. Neighbours are counted within 1.32 times the cation's usual distance to its three nearest anions, and their means are over the cations. The mean bond length averages each kind of bond's median. The formation energy is from the elements' crystals and molecules, whose runs had their own cutoff and k-meshes, with no correction. The electrons' responses are plain r²SCAN's. The spectrum is of independent electrons on a finer mesh, with the empty bands raised by HSE06's shift. Tauc's line is fitted where α is 30,000 to 200,000 per cm, and no gap is given where it ends well below the cells' lowest transitions. The index is at 633 nm, from ε∞ in a finite field, with that spectrum's dispersion.", "check_against_measurements": {"summary": "Against measurements on dense films and bulk glasses of oxides and oxynitrides, this method's mean error, and its root-mean-square error in a change, were: density 1% low and 5% (45 cases); Young's modulus 18% low and 21% (29 cases); index 1% high and 3% (34 cases); dielectric constant κ 3% low and 37% (76 cases); Tauc gap 13% low and 23% (31 cases, and 1 with no value). Over amorphous materials of all sorts, they were 1% high and 2% for 50 bond lengths, and 1% high and 13% for 53 coordination numbers. No formation energy or thermal conductivity was compared.", "properties": {"density": {"bar": "met", "least_change_taken_as_resolved": "12%"}, "Young's modulus": {"bar": "missed, with an error in a change of 21% (23% among films), against a bar of 11% and 64% for predicting no change", "least_change_taken_as_resolved": "26%"}, "refractive index": {"bar": "missed, with an error in a change of 4.1% among films, against a bar of 3.5% and 19% for predicting no change", "least_change_taken_as_resolved": "7%"}, "dielectric constant κ": {"bar": "missed, with an error in a change of 37% (45% among films), against a bar of 15% and 90% for predicting no change", "least_change_taken_as_resolved": "57%"}, "mean bond length": {"bar": "missed, with an error in a change of 2.7% among films, against a bar of 2% and 22% for predicting no change", "least_change_taken_as_resolved": "4%"}, "mean coordination number": {"bar": "missed, with an error in a change of 13% (15% among films), against a bar of 10% and 69% for predicting no change", "least_change_taken_as_resolved": "17%"}}}, "atoms_in_the_cell": {"Ga": 3, "In": 7, "O": 63, "Sn": 23, "Zn": 2}, "density_g_per_cm3": 6.636, "youngs_modulus_gpa": 137.355, "mean_coordination": 5.629, "mean_bond_length_angstrom": 2.065, "formation_energy_ev_per_atom": -1.78, "bulk_modulus_gpa": 133.223, "shear_modulus_gpa": 51.709, "failures": [], "structure_from_the_learned_potential": {"cubic_cell_side_angstrom": 10.721, "positions_angstrom": {"Ga": [[7.742, 2.134, 10.514], [8.39, 6.341, 3.021], [9.548, 4.576, 0.364]], "In": [[7.002, 9.671, 10.615], [5.067, 6.038, 2.06], [7.676, 6.31, 6.043], [0.764, 8.393, 8.334], [10.067, 8.826, 4.905], [2.435, 4.155, 3.379], [10.111, 3.656, 4.783]], "O": [[1.255, 7.053, 1.444], [0.684, 9.38, 6.445], [10.307, 0.027, 4.078], [3.098, 6.196, 3.738], [5.723, 8.02, 10.392], [7.17, 7.388, 7.765], [9.205, 4.737, 6.688], [6.498, 2.623, 9.145], [0.575, 4.177, 0.504], [9.262, 6.104, 1.408], [5.081, 0.042, 9.807], [8.928, 2.387, 8.934], [9.329, 2.106, 6.18], [0.323, 6.495, 9.785], [9.94, 10.306, 8.446], [9.47, 8.907, 2.019], [0.471, 9.044, 10.335], [8.313, 0.483, 0.464], [8.935, 7.087, 4.6], [8.419, 8.075, 10.055], [7.055, 10.242, 8.54], [1.577, 6.474, 7.486], [0.957, 7.662, 4.244], [5.796, 4.582, 3.364], [3.416, 1.358, 2.524], [6.68, 4.483, 6.318], [2.638, 0.464, 4.842], [1.572, 1.368, 7.194], [2.82, 4.583, 9.286], [8.678, 1.898, 3.399], [5.141, 10.085, 4.497], [0.193, 0.984, 1.581], [0.592, 3.55, 8.14], [6.851, 1.603, 6.667], [1.648, 9.769, 2.386], [3.84, 5.655, 6.276], [8.414, 9.748, 6.024], [3.308, 4.86, 1.494], [8.502, 4.558, 3.663], [8.435, 3.309, 1.036], [1.093, 1.416, 9.722], [5.513, 5.271, 8.801], [4.495, 10.481, 6.915], [3.069, 8.446, 5.638], [1.053, 4.89, 4.967], [4.104, 2.331, 7.672], [6.18, 7.651, 4.995], [3.741, 3.127, 4.691], [6.307, 1.879, 4.135], [4.526, 7.913, 7.931], [3.751, 2.423, 10.445], [2.463, 9.614, 8.562], [3.187, 10.099, 0.426], [3.12, 7.048, 9.947], [6.28, 5.266, 0.513], [5.837, 10.235, 1.592], [4.328, 8.03, 2.37], [7.729, 10.13, 3.566], [6.914, 7.276, 2.386], [0.914, 2.713, 3.598], [8.684, 5.148, 9.416], [6.117, 2.305, 1.131], [9.789, 7.432, 7.496]], "Sn": [[7.164, 3.224, 2.735], [4.976, 8.669, 6.128], [10.473, 1.475, 8.039], [7.807, 3.273, 7.455], [10.45, 5.439, 8.129], [4.412, 1.298, 4.309], [2.471, 2.634, 8.773], [2.107, 6.521, 5.507], [1.334, 0.802, 3.351], [6.093, 8.937, 3.146], [3.763, 6.024, 8.222], [7.95, 0.817, 5.087], [5.566, 1.029, 8.116], [9.163, 0.155, 2.294], [8.479, 9.01, 7.92], [1.936, 5.579, 0.183], [4.013, 8.888, 9.69], [10.122, 7.712, 0.602], [1.293, 10.644, 0.314], [6.934, 6.456, 9.673], [2.369, 7.959, 2.844], [2.399, 10.323, 6.628], [4.54, 0.966, 0.882]], "Zn": [[5.051, 4.391, 5.288], [5.17, 3.849, 10.282]]}}, "structure_relaxed_by_dft": {"cubic_cell_side_angstrom": 10.69, "positions_angstrom": {"Ga": [[7.719, 2.124, 10.483], [8.36, 6.325, 3.007], [9.54, 4.543, 0.357]], "In": [[6.993, 9.625, 10.596], [5.054, 6.033, 2.051], [7.654, 6.282, 6.014], [0.758, 8.371, 8.311], [10.038, 8.805, 4.874], [2.423, 4.136, 3.334], [10.079, 3.634, 4.759]], "O": [[1.265, 7.03, 1.448], [0.682, 9.347, 6.42], [10.28, 0.046, 4.078], [3.1, 6.164, 3.711], [5.703, 7.984, 10.371], [7.144, 7.355, 7.742], [9.178, 4.718, 6.651], [6.469, 2.624, 9.122], [0.602, 4.143, 0.577], [9.236, 6.077, 1.398], [5.053, 0.044, 9.775], [8.911, 2.373, 8.917], [9.318, 2.085, 6.165], [0.309, 6.438, 9.773], [9.913, 10.264, 8.433], [9.45, 8.888, 2.023], [0.483, 9.006, 10.31], [8.294, 0.475, 0.462], [8.905, 7.079, 4.583], [8.406, 8.032, 10.034], [7.039, 10.22, 8.527], [1.569, 6.463, 7.461], [0.946, 7.627, 4.227], [5.785, 4.586, 3.355], [3.397, 1.368, 2.515], [6.649, 4.466, 6.307], [2.622, 0.467, 4.821], [1.564, 1.374, 7.145], [2.789, 4.572, 9.246], [8.66, 1.913, 3.404], [5.131, 10.067, 4.488], [0.186, 0.994, 1.564], [0.585, 3.544, 8.118], [6.836, 1.608, 6.648], [1.629, 9.743, 2.387], [3.833, 5.643, 6.254], [8.377, 9.719, 6.004], [3.332, 4.83, 1.465], [8.473, 4.549, 3.66], [8.422, 3.285, 1.044], [1.089, 1.4, 9.677], [5.488, 5.25, 8.799], [4.479, 10.456, 6.892], [3.068, 8.417, 5.589], [1.052, 4.858, 4.969], [4.085, 2.326, 7.634], [6.159, 7.62, 4.965], [3.716, 3.131, 4.669], [6.284, 1.878, 4.106], [4.508, 7.892, 7.909], [3.715, 2.408, 10.412], [2.456, 9.601, 8.54], [3.177, 10.059, 0.446], [3.099, 7.031, 9.921], [6.299, 5.239, 0.537], [5.826, 10.217, 1.59], [4.313, 8.028, 2.364], [7.705, 10.114, 3.556], [6.893, 7.271, 2.359], [0.901, 2.717, 3.563], [8.649, 5.099, 9.368], [6.088, 2.304, 1.126], [9.757, 7.397, 7.467]], "Sn": [[7.14, 3.224, 2.722], [4.967, 8.643, 6.108], [10.436, 1.462, 7.996], [7.778, 3.279, 7.46], [10.423, 5.422, 8.086], [4.391, 1.305, 4.304], [2.457, 2.629, 8.737], [2.102, 6.487, 5.481], [1.327, 0.812, 3.332], [6.075, 8.92, 3.137], [3.751, 6.004, 8.198], [7.93, 0.822, 5.076], [5.547, 1.033, 8.091], [9.134, 0.171, 2.29], [8.447, 8.977, 7.892], [1.938, 5.553, 0.188], [3.998, 8.86, 9.67], [10.103, 7.685, 0.614], [1.289, 10.618, 0.307], [6.923, 6.425, 9.657], [2.368, 7.948, 2.85], [2.392, 10.295, 6.602], [4.522, 0.964, 0.88]], "Zn": [[5.034, 4.389, 5.261], [5.145, 3.839, 10.299]]}}, "run_times": ["melt and quench on the learned potential PET-MAD-S 1.6 (with VASP's single points, to correct its pressure), 6 runs (98 to 103 atoms): 2,033 to 4,518 s each on 16 vCPUs (AMD EPYC, Intel Xeon).", "r²SCAN+rVV10 relaxation in VASP, 6 runs (98 to 103 atoms): 761 to 3,738 s each on 16 vCPUs (AMD EPYC, Intel Xeon).", "r²SCAN response to a field in VASP, 4 runs (98 to 101 atoms): 1,260 to 3,021 s each on 16 vCPUs (AMD EPYC, Intel Xeon).", "r²SCAN+rVV10 force constants in VASP, 4 runs (98 to 101 atoms): 1,374 to 2,293 s each on 16 vCPUs (AMD EPYC, Intel Xeon).", "r²SCAN+rVV10 elastic constants in VASP, 6 runs (98 to 103 atoms): 2,222 to 3,362 s each on 16 vCPUs (AMD EPYC, Intel Xeon).", "HSE06 levels in VASP, 4 runs (98 to 101 atoms): 219 to 424 s each on 16 vCPUs (AMD EPYC, Intel Xeon).", "r²SCAN optical spectrum in VASP, 4 runs (98 to 101 atoms): 1,421 to 2,327 s each on 16 vCPUs (AMD EPYC)."]}